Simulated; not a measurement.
{"formula": "C15H12F2N4O", "space_group": "P-1", "property": "band gap", "method": {"name": "HSE06, without phonons or spin–orbit coupling, but for the values that name the coupling", "program": "dft", "known_error": ""}, "notes": ["HSE06's band edges were sought on its k-mesh, at points where the ground state's bands lie at or near their edges, and where its own levels pointed to a narrower gap. So a place that symmetry doesn't fix is usually taken from those bands, and is only rough.", "Coordinates of k are in the reciprocal axes of the conventional cell."], "values": {"band_gap_eV": 3.49, "gap_type": "indirect", "valence_top_at": "zone-boundary point k = (0, 0.5, 0)", "conduction_bottom_at": "zone-boundary point k = (0, 0, 0.5)", "least_direct_gap_eV": 3.53, "least_direct_gap_at": "near k = (0.02, −0.19, 0.09)", "band_gap_with_spin_orbit_eV": 3.49}, "structure": {"cell": {"a": 5.966, "b": 7.512, "c": 14.754, "alpha": 90.32, "beta": 79.39, "gamma": 88.13}, "sites": [["C", "2i", 0.0007, 0.4158, 0.3408], ["C", "2i", 0.053, 0.4289, 0.7974], ["C", "2i", 0.0843, 0.4706, 0.2506], ["C", "2i", 0.152, 0.3108, 0.3875], ["C", "2i", 0.2031, 0.0725, 0.5862], ["C", "2i", 0.2227, 0.5347, 0.617], ["C", "2i", 0.2395, 0.0955, 0.1007], ["C", "2i", 0.2746, 0.3781, 0.7561], ["C", "2i", 0.2896, 0.9803, 0.2536], ["C", "2i", 0.3236, 0.1951, 0.0249], ["C", "2i", 0.3514, 0.4313, 0.6663], ["C", "2i", 0.3329, 0.7522, 0.9204], ["C", "2i", 0.3747, 0.0714, 0.1682], ["C", "2i", 0.4095, 0.8544, 0.8433], ["C", "2i", 0.466, 0.7266, 0.9876], ["H", "2i", -0.0119, 0.3872, 0.8671], ["H", "2i", 0.1264, 0.8273, 0.3969], ["H", "2i", 0.0745, 0.0358, 0.1076], ["H", "2i", 0.168, 0.6923, 0.9284], ["H", "2i", 0.258, 0.4327, 0.2185], ["H", "2i", 0.2904, 0.5733, 0.547], ["H", "2i", 0.3264, 0.2863, 0.3501], ["H", "2i", 0.3058, 0.8744, 0.7906], ["H", "2i", 0.3831, 0.2973, 0.792], ["H", "2i", 0.4043, 0.1132, 0.4602], ["H", "2i", 0.4138, 0.9362, 0.2954], ["H", "2i", 0.4092, 0.6498, 0.049], ["O", "2i", 0.3491, 0.979, 0.6147], ["N", "2i", 0.0109, 0.8921, 0.3649], ["N", "2i", 0.0736, 0.9704, 0.2823], ["N", "2i", 0.0878, 0.2473, 0.4684], ["N", "2i", 0.2497, 0.1493, 0.5015], ["F", "2i", 0.1955, 0.2172, 0.9586], ["F", "2i", 0.4355, 0.6242, 0.3761]], "relaxed_in": "r²SCAN+rVV10", "starting_structure": "a measured one from the Crystallography Open Database"}, "ground_state": {"method": "r²SCAN+rVV10", "program": "dft", "energy_above_hull_meV_per_atom": 326, "band_gap_eV": 2.72, "magnetic_order": "none"}, "notes_on_the_results": {"notes": ["Spin–orbit coupling doesn't change the gap in r²SCAN on this structure, and so is taken not to change HSE06's.", "The remaining notes are on the crystal's structure and ground state.", "Its volume ends 8% smaller than in the measured structure from which it began. The calculation leaves out thermal and zero-point expansion."]}, "run_times": {"this_property": ["HSE06 single point with band energies (68 atoms, 16 k-points, bands at 5 k-points): 42 s on 32 vCPUs (Intel Xeon).", "r²SCAN single point, 2 runs (68 atoms): 19 s (16 k-points) and 32 s (60 k-points) on 16 vCPUs (Intel Xeon).", "r²SCAN single point with band energies, 3 runs (68 atoms, 16 k-points): from 16 s (bands at 15 k-points) to 35 s (bands at 74 k-points) on 16 vCPUs (Intel Xeon), summing to 82 s.", "r²SCAN+SOC single point with band energies (68 atoms, 16 k-points, with a search for the band edges over many further k-points): 40 s on 16 vCPUs (Intel Xeon).", "Together these used 69 vCPU-minutes.", "Of these, the runs added for a study of the band edges with spin–orbit coupling (methods run: r²SCAN, r²SCAN+SOC) used 46 vCPU-minutes.", "A calculation may also rest on runs that weren't added for it."]}}